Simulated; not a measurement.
{"material": "amorphous Ba₀.₉Al₀.₁O₁.₀₅ on 4H-SiC", "family": "amorphous insulators on GaN and silicon carbide", "design": {"channel": "4H-SiC", "host": "Ba", "guest": "Al", "share": 0.1, "nitrogen": 0}, "what": "band alignment of amorphous Ba₀.₉Al₀.₁O₁.₀₅ on 4H-SiC(0001)", "method": "The line-up is the mean of 10 stacks in r²SCAN, and the insulator's edges are the median of 6 vibrating cells in dielectric-dependent PBE0. All were quenched with the learned potential PET-MAD. The channel's edges are HSE06's, with spin–orbit coupling. The code is our DFT code, but for the channel's lattice and spin–orbit shift and the permittivity, which are VASP's. The interfaces are abrupt, with no interlayer. A stack has a gap if r²SCAN gives it over 0.3 eV at its one k-point. The others are averaged in, and the barriers are unsound if they are the majority. The optical permittivity is from r²SCAN in VASP.", "check_against_measurements": {"summary": "Barriers for holes were compared with 18 photoemission values from three groups, mostly of simple oxides on GaN. A change of insulator within one group's values was 0.63 eV off, against 1.03 eV for predicting no change, but among the metal oxides alone it was hardly better than predicting no change. Barriers for electrons failed the same check (1.6 eV off, no better than no change), and oxynitrides, the interface's own dipole and the other properties are unchecked.", "properties": {"barrier for holes": {"bar": "missed, with an error in a change of 0.63 eV, where 0.5 was allowed and predicting no change gives 1.03", "least_change_taken_as_resolved": "0.65 eV"}}, "failed": {"barrier for electrons": "an error in a change of 1.63 eV, against a bar of 0.50 and 1.60 for predicting no change"}}, "known_limit": "Against 12 measured cases on GaN and SiC, ten of this method's conduction edges were within about 0.8 eV, as often high as low. MgO's was about 3 eV too low, and that of an oxide of Al and Ti 1.5 eV too high. So a change in the barrier for electrons between insulators was no better than predicting none.", "caveats": ["By our own rule, a cell is partly crystallised if its cations' strongest Bragg peak is over half a perfect crystal's. Glassy ones have 0.15 to 0.4 of it, and some lie between.", "The hybrid's gaps of these glasses can miss those of real films by about 2 eV either way. Silica's is 9.9 eV against a measured 8.9 (Afanas'ev and Stesmans, 2000), and MgO's barriers on GaN are 2.3 eV for holes and 0.1 for electrons, against a measured 1.2 and 2.8 (Supardan and colleagues, 2019)."], "percent_of_stacks_with_a_gap": 70.0, "channel_gap_ev": 3.137, "values": {"electron_barrier_ev": -0.175, "hole_barrier_ev": 1.149, "insulator_gap_ev": 4.111}, "standard_errors_of_sampling": {"electron_barrier_ev": 0.294, "hole_barrier_ev": 0.256, "insulator_gap_ev": 0.135}, "partly_crystallised_but_counted_with_the_rest": {"stacks": "0 of 10", "cells_of_the_glass": "0 of 6"}, "definitions": "The barrier for holes is the channel's valence edge less the insulator's, and that for electrons is the insulator's conduction edge less the channel's. By our own rule, the glass's valence edge passes over one filled level for every 20 anions, which in oxides usually puts it 0.2 to 0.7 eV under the highest, and with nitrogen can put it further. Its conduction edge passes over up to as many empty levels that are spread over fewer than ten atoms.", "run_times": ["r²SCAN and HSE06 on the channel's crystal in our DFT code (8 atoms): 8 s on 16 vCPUs (Intel Xeon).", "melt, quench and vibrations of the glass with PET-MAD, 6 runs (90 atoms): 2,175 to 2,946 s each on 4 vCPUs (AMD EPYC).", "r²SCAN relaxation of the glass in our DFT code, 6 runs (90 atoms): 245 to 1,020 s each on 16 vCPUs (AMD EPYC, Intel Xeon).", "levels of the glass in our DFT code, once with HSE06 and twice with dielectric-dependent PBE0, 6 runs (90 atoms): 290 to 783 s each on 16 vCPUs (AMD EPYC, Intel Xeon).", "melt and quench of the insulator on the channel with PET-MAD, 10 runs (264 atoms): 1,151 to 4,107 s each on 16 vCPUs (AMD EPYC).", "r²SCAN relaxation of the stack in our DFT code, 10 runs (360 atoms): 385 to 1,014 s each on 16 vCPUs (AMD EPYC, Intel Xeon)."]}